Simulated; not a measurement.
{"formula": "RbTaOBr4", "space_group": "C2", "property": "Bader charges", "method": {"name": "r²SCAN+rVV10, with Bader's analysis of the density", "program": "our DFT code", "known_error": "In our tests on over 100 crystals, our DFT code's and VASP's mean charges of an element differed by 0.01 e in the median, and by about 0.3 e at most, in perchlorates, where our DFT code's match a calculation with all the electrons."}, "notes": ["A Bader charge is not an oxidation state: in a salt it's usually smaller, and in an alloy it also counts how the atoms share the space.", "Our own script averages the atoms' charges, and gives any maximum of the density on a bond between two like atoms of a non-metal or metalloid to those atoms.", "The values leave out spin–orbit coupling.", "The remaining notes are on the crystal's structure and ground state.", "The gap of a halide in r²SCAN+rVV10 is typically 25 to 35% too narrow, by our tests.", "With spin–orbit coupling a gap in r²SCAN+rVV10 is usually too narrow, so it needn't be nearer the real one than the gap without."], "values": {"mean_charges_e": {"Rb": 0.84, "Ta": 2.6, "O": -1.16, "Br": -0.57}, "mean_basin_volumes_Å3": {"Rb": 26.3, "Ta": 11.2, "O": 14.8, "Br": 35.5}}, "structure": {"cell": {"a": 13.217, "b": 3.92, "c": 7.886, "beta": 108.11}, "sites": [["Rb", "2a", 0, 0, 0], ["Ta", "2b", 0, 0.4602, 0.5], ["O", "2b", 0, 0.9946, 0.5], ["Br", "4c", 0.1409, 0.5031, 0.3439], ["Br", "4c", 0.147, 0.5018, 0.8002]], "relaxed_in": "r²SCAN+rVV10", "starting_structure": "a calculated one from the Alexandria database"}, "ground_state": {"method": "r²SCAN+rVV10", "program": "our DFT code", "energy_above_hull_meV_per_atom": 2, "magnetic_order": "none"}, "run_times": {"this_property": ["Our DFT code, r²SCAN+rVV10 single point with Bader charges (7 atoms, 225 k-points): 15 s on 4 vCPUs (AMD EPYC)."]}}